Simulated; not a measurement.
{"formula": "MnV2Br6", "space_group": "C2/m", "property": "electric field gradients and quadrupole couplings", "method": {"name": "r²SCAN+U+rVV10 (U = 1.7 eV on Mn and 1 eV on V)", "program": "dft", "known_error": "In our tests on 74 crystals, none a known magnet or with a U, 83 quadrupole couplings lay typically 10% from the measured ones, but small ones can be far off, and in four salts with nearly degenerate d orbitals Fe's Mössbauer splittings were mostly 1.6 to 3 times too large."}, "notes": ["The gradients are for atoms at rest. Vzz is the tensor's principal value of largest size. A coupling is the size of eQVzz/h, for the isotope's tabulated quadrupole moment Q (Stone, IAEA, INDC(NDS)-0833, 2021). A site's number counts its element's sites in the structure's order.", "The gradients are those of the magnetic state, whose order, uneven filling of the orbitals or slight distortion can give a site a gradient or an asymmetry that the structure's symmetry forbids. Where it makes a site's atoms differ, the largest is given. An NQR line leaves out the hyperfine field of that order, which would split it.", "The remaining notes are on the crystal's structure and ground state.", "In our tests on five chlorides and bromides, the gap in r²SCAN with a U was up to 1.5 eV too narrow.", "r²SCAN+U+rVV10 can choose the wrong magnetic order, or give one to a crystal that really has none."], "structure": {"cell": {"a": 14.03, "b": 3.826, "c": 9.072, "beta": 105.92}, "sites": [["Mn", "2a", 0, 0, 0], ["V", "4i", 0.3322, 0, 0.6649], ["Br", "4i", 0.0328, 0, 0.3064], ["Br", "4i", 0.3025, 0, 0.364], ["Br", "4i", 0.3614, 0, 0.9665]], "relaxed_in": "r²SCAN+U+rVV10 (U = 1.7 eV on Mn and 1 eV on V)", "starting_structure": "a calculated one from the Alexandria database"}, "values": {"sites": {"Mn": {"Vzz_1e21_V_per_m2": 0.31, "asymmetry": 0.0, "isotope": "55Mn", "quadrupole_coupling_size_MHz": 2.46, "highest_NQR_line_MHz": 0.737}, "V": {"Vzz_1e21_V_per_m2": 0.28, "asymmetry": 0.26, "isotope": "51V", "quadrupole_coupling_size_MHz": 0.354, "highest_NQR_line_MHz": 0.075}, "Br1": {"Vzz_1e21_V_per_m2": -3.48, "asymmetry": 0.7, "Vzz_axis": "at 60° to its shortest bond (to V)", "isotope": "79Br", "quadrupole_coupling_size_MHz": 26.0, "highest_NQR_line_MHz": 14.0}, "Br2": {"Vzz_1e21_V_per_m2": -3.1, "asymmetry": 0.53, "Vzz_axis": "at 63° to its shortest bond (to V)", "isotope": "79Br", "quadrupole_coupling_size_MHz": 23.1, "highest_NQR_line_MHz": 12.1}, "Br3": {"Vzz_1e21_V_per_m2": -2.79, "asymmetry": 0.55, "Vzz_axis": "at 64° to its shortest bond (to V)", "isotope": "79Br", "quadrupole_coupling_size_MHz": 20.8, "highest_NQR_line_MHz": 10.9}}}, "ground_state": {"method": "r²SCAN+U+rVV10", "program": "dft", "energy_above_hull_meV_per_atom": 0, "magnetic_order": "antiferromagnetic"}, "notes_on_the_results": {"notes": ["By Löwdin's projections, Br1's p orbital along the axis of Vzz holds 1.86 electrons, and the two across it 1.82 each on average; Br2's p orbital along the axis of Vzz holds 1.84 electrons, and the two across it 1.81 each on average; Br3's p orbital along the axis of Vzz holds 1.87 electrons, and the two across it 1.84 each on average. These counts move charge from anions to cations, so they compare only between sites with like neighbours, and to about 0.03 electron. In our tests an imbalance of under 0.2 electron followed the gradient poorly."]}, "run_times": {"this_property": ["r²SCAN+U+rVV10 single point with electric field gradients (18 atoms, 90 k-points, spin-polarised): 44 s on 16 vCPUs (Intel Xeon).", "r²SCAN+U+rVV10 single point (18 atoms, 90 k-points, spin-polarised): 46 s on 16 vCPUs (Intel Xeon).", "Together these used 24 vCPU-minutes."]}}